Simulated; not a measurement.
{"subject": "A step of wet etching: the Ge–N bond of Ge(OH)₃–NH₂, attacked in water by H₃O⁺ (hydrolysis), with 3 further water molecules", "context": "The cluster is a free molecule that stands for one site of the oxidised surface of a nitride of Ge, with no lattice to hold it. The etchant is met in acid baths. Clusters and etchants are crossed systematically, so this needn't be a workable etch, and one step's rate isn't a film's etch rate.", "cluster_smiles": "[OH][Ge:1]([OH])([OH])[NH2:2]", "etchant_smiles": "[OH3+:3]", "numbered_atoms": "1 is the centre, 2 leaves it, and 3 or an atom like it attacks. Protons on N, O, S and halogens are free to move, so the names are of the starting forms.", "total_charge": 1, "method": {"search": "A learned potential (OrbMol-v2), with a correction for the solvent that we fitted to DFT, searched at random for the complexes, intermediates and saddles, with protons passing directly or by way of the other molecules. It kept only paths on which the named etchant breaks the named bond, though a water may bind the centre too, and which leave the cluster's other bonds whole. So an attack by another of the molecules, on another bond or on a capping group may be faster. Most of that search ran on a quicker network that we taught to copy the potential, which then refined the lowest. All structures are closed shells, so no path by way of radicals, or of the solid's own electrons and holes, was searched.", "structures_and_vibrations": "B3LYP-D4 in PySCF, in a C-PCM continuum of water with SMD's radii (but at least 2 Å for metals), then converged the lowest candidates, followed each saddle downhill to both its ends by relaxations in short steps, and gave the vibrations, by differences of its forces. Its basis is def2-SVP on H to F, and def2-TZVP on heavier atoms without the main groups' f functions, with diffuse functions on N, chalcogens and halogens. Every structure, vibration and energy here is from DFT or beyond. ", "energies": "Final energies are single points by PySCF, in the def2-TZVPD basis with density fitting, in SMD's continuum of water at 25 °C, with SMD18's radii for Br and I and at least 2 Å for each metal. Elements past Kr have def2's scalar-relativistic core potentials, and there is no other relativity, no spin–orbit coupling and no counterpoise correction. The second continuum is C-PCM, with 1.2 times the van der Waals radii (1.32 Å for H, and at least 2.4 Å for metals) and no surface tensions. The values in a vacuum are on the same structures. There most ions with two or more negative charges don't bind their last electrons, which only the basis holds in. CCSD(T) is a composite estimate of its basis limit in a vacuum, with ωB97M-V's solvation energy added: Hartree–Fock in quadruple zeta, MP2's correlation extrapolated from triple and quadruple zeta (both by PySCF), and Psi4's DLPNO-CCSD(T) less its local MP2 in triple zeta, with its normal cut-offs, but for a tight one on pairs and looser ones on triples. The bases are jun-cc-pV(n+d)Z for H, B to F and Al to Cl, cc-pwCVnZ for the d block, and aug-cc-pwCVnZ less its highest diffuse shell for the heavier p block, with core potentials from Cu on. The d block's outer cores and the heavier p block's d shells are correlated, and other cores are frozen. On 14 small reactions of ours, the local approximation was 0.014 eV (0.6% of their mean size) from canonical CCSD(T) on average, and at most 0.04 eV (3%), and bound every complex a little too weakly.", "charges_and_bond_orders": "Charges, Wiberg's bond orders (both in intrinsic atomic orbitals) and frontier levels are ωB97M-V's in SMD. Atoms are numbered by their lines in that point's own structure, and angles are in degrees.", "free_energies": "A free energy adds to each method's energy the zero-point and thermal terms of a rigid rotor and harmonic oscillator, with Grimme's free-rotor entropy for soft modes, at 1 mol/L. Each state is the lowest arrangement that was found for it, with no symmetry number or entropy of conformers, so values are for one bond. Changes of conformer and of hydrogen bonds, the moves of protons away from an intermediate's centre or within the reactants' and products' complexes, and a metal's uptake of water are all taken to be fast.", "barriers_and_rates": "The barrier is the largest rise in free energy along the path, from the separate reactants, their complex, or any intermediate that is reached before that rise's top. B3LYP-D4, with estimated thermal terms, judges which minima off the path are so reached. But where such a minimum seemed deep enough to raise the barrier, and its way in lay within about 30 kJ/mol of that top, ωB97M-V at 25 °C settles it for all methods. Every method's barrier is along the path that is lowest by ωB97M-V, which needn't be its own lowest. Rates are Eyring's, with no tunnelling or recrossing. The continuum is that of pure water at 25 °C at every temperature, which is a rough stand-in for a hot or concentrated bath, and its own entropy is counted in the energy. Bringing molecules together costs a gas's entropy here, so a barrier from the separate reactants probably grows too fast with temperature, by roughly 15 kJ/mol in 100 K, and these rates give no reliable activation energy."}, "known_errors": "These calculations missed their check against measurements, in every method. On 31 measured rates of molecules in water, ωB97M-V's barriers are 13 kJ/mol (17%) off on average, which is over a hundredfold in rate. It orders 49 of 53 clearly different pairs of molecules' rates rightly, but its differences are about as far off as the measured ones are large. Against 19 etch rates of Si, Ge and their compounds, each taken as one site's barrier, it's 27 kJ/mol (30%) off, and orders only 16 of 21 clear pairs rightly, so it doesn't predict selectivities. Its 22 activation energies are 30 kJ/mol (51%) too low on average. No molecule tested an oxidation, fluoride's attack on Si, or any bond of Si or Ge but Si–O, and nothing tested HfO₂, ZrO₂, a low-k film or any III–V compound but AlN. Water's own path also runs in such a bath, so a barrier above water's doesn't mean that this etchant slows the step. In our own tests, three new searches in place of the one, with an earlier and less thorough way of following them up, moved 102 barriers by 4 kJ/mol (6%) on average, 13 of them by over 10, and by at most 26. Converging and vibrating the structures again in a triple-zeta basis on every atom moved 21 smaller cases' barriers by 1.2 kJ/mol (1.4%) on average, and by at most 4. The forces leave out the grid's response. Adding it, on a finer grid, moved 34 structures' free energies by 0.3 kJ/mol on average (0.4% of a typical barrier), and by at most 3.", "separate_reactants": {"about": "The zero of every level is the cluster alone at 1 mol/L, and the etchant together with its waters at 1 mol/L, each in the continuum.", "cluster": {"centre": "Ge2", "centre's_charge": 1.74, "centre's_neighbours": [{"atoms": "Ge2–N1", "group": "NH₂, which leaves", "length_ang": 1.811, "bond_order": 0.89, "charge": -0.99, "hydrogen_bonds_accepted": 0}, {"atoms": "Ge2–O3", "group": "OH", "length_ang": 1.789, "bond_order": 0.74, "charge": -0.89, "hydrogen_bonds_accepted": 0, "angle_from_the_leaving_atom": 114}, {"atoms": "Ge2–O4", "group": "OH", "length_ang": 1.787, "bond_order": 0.76, "charge": -0.88, "hydrogen_bonds_accepted": 0, "angle_from_the_leaving_atom": 105}, {"atoms": "Ge2–O5", "group": "OH", "length_ang": 1.788, "bond_order": 0.75, "charge": -0.88, "hydrogen_bonds_accepted": 0, "angle_from_the_leaving_atom": 112}], "highest_filled_eV": -10.441, "lowest_empty_eV": 0.581}, "etchant_with_its_waters": {"molecules": "H₃O⁺ + 3 H₂O", "highest_filled_eV": -12.24, "imaginary_modes_counted_as_real_per_cm": ["30i"]}}, "mechanism": "associative: the centre takes a new group, and the bond breaks afterwards", "lowest_path_found": [{"point": "the reactants' complex", "molecules": "GeH₆NO₃⁺ + 4 H₂O", "free_energy_at_25_C_kJ_per_mol": {"ωB97M-V": -8.6, "PBE0-D3(BJ)": -15.8, "r²SCAN-D4": -15.6, "LC-ωPBE-D3(BJ)": -6.9, "ωB97M-V in C-PCM": -10.4}, "energy_without_thermal_terms_by_ωB97M-V_kJ_per_mol": -85.3, "centre": "Ge2", "centre's_charge": 1.79, "centre's_neighbours": [{"atoms": "Ge2–N5", "group": "NH₃, which leaves", "length_ang": 1.941, "bond_order": 0.58, "charge": -0.77, "hydrogen_bonds_accepted": 0}, {"atoms": "Ge2–O1", "group": "OH", "length_ang": 1.75, "bond_order": 0.84, "charge": -0.88, "hydrogen_bonds_accepted": 0, "angle_from_the_leaving_atom": 107}, {"atoms": "Ge2–O3", "group": "OH", "length_ang": 1.755, "bond_order": 0.83, "charge": -0.88, "hydrogen_bonds_accepted": 0, "angle_from_the_leaving_atom": 107}, {"atoms": "Ge2–O4", "group": "OH", "length_ang": 1.761, "bond_order": 0.82, "charge": -0.85, "hydrogen_bonds_accepted": 0, "angle_from_the_leaving_atom": 109}]}, {"point": "saddle 1", "what": "Between the two ends of its descents, Ge2–O8 forms.", "unstable_mode_per_cm": "91i", "that_mode_mostly_changes": ["Ge2–O8"], "free_energy_at_25_C_kJ_per_mol": {"ωB97M-V": -1.7, "PBE0-D3(BJ)": -0.4, "r²SCAN-D4": -6.3, "LC-ωPBE-D3(BJ)": 4.5, "ωB97M-V in C-PCM": -8.4}, "energy_without_thermal_terms_by_ωB97M-V_kJ_per_mol": -79.5, "centre": "Ge2", "centre's_charge": 1.76, "centre's_neighbours": [{"atoms": "Ge2–N5", "group": "NH₃, which leaves", "length_ang": 1.944, "bond_order": 0.59, "charge": -0.74, "hydrogen_bonds_accepted": 0}, {"atoms": "Ge2–O1", "group": "OH", "length_ang": 1.769, "bond_order": 0.8, "charge": -0.87, "hydrogen_bonds_accepted": 0, "angle_from_the_leaving_atom": 98}, {"atoms": "Ge2–O3", "group": "OH", "length_ang": 1.756, "bond_order": 0.83, "charge": -0.88, "hydrogen_bonds_accepted": 0, "angle_from_the_leaving_atom": 102}, {"atoms": "Ge2–O4", "group": "OH", "length_ang": 1.757, "bond_order": 0.83, "charge": -0.88, "hydrogen_bonds_accepted": 0, "angle_from_the_leaving_atom": 101}, {"atoms": "Ge2–O8", "group": "OH₂", "length_ang": 2.908, "bond_order": 0.07, "charge": -0.79, "hydrogen_bonds_accepted": 1, "angle_from_the_leaving_atom": 166}]}, {"point": "intermediate 1", "what": "an adduct", "molecules": "GeH₈NO₄⁺ + 3 H₂O", "free_energy_at_25_C_kJ_per_mol": {"ωB97M-V": -26.1, "PBE0-D3(BJ)": -22.6, "r²SCAN-D4": -33.1, "LC-ωPBE-D3(BJ)": -20.3, "ωB97M-V in C-PCM": -28.6}, "energy_without_thermal_terms_by_ωB97M-V_kJ_per_mol": -105.5, "centre": "Ge2", "centre's_charge": 1.72, "centre's_neighbours": [{"atoms": "Ge2–N5", "group": "NH₃, which leaves", "length_ang": 2.018, "bond_order": 0.49, "charge": -0.74, "hydrogen_bonds_accepted": 0}, {"atoms": "Ge2–O1", "group": "OH", "length_ang": 1.791, "bond_order": 0.75, "charge": -0.88, "hydrogen_bonds_accepted": 0, "angle_from_the_leaving_atom": 89}, {"atoms": "Ge2–O3", "group": "OH", "length_ang": 1.779, "bond_order": 0.78, "charge": -0.89, "hydrogen_bonds_accepted": 0, "angle_from_the_leaving_atom": 89}, {"atoms": "Ge2–O4", "group": "OH", "length_ang": 1.79, "bond_order": 0.75, "charge": -0.88, "hydrogen_bonds_accepted": 0, "angle_from_the_leaving_atom": 89}, {"atoms": "Ge2–O8", "group": "OH₂", "length_ang": 2.035, "bond_order": 0.4, "charge": -0.7, "hydrogen_bonds_accepted": 0, "angle_from_the_leaving_atom": 177}]}, {"point": "saddle 2", "what": "Between the two ends of its descents, H22 moves from O9 to O7.", "unstable_mode_per_cm": "454i", "that_mode_mostly_changes": ["O9–H22", "O7–H22"], "free_energy_at_25_C_kJ_per_mol": {"ωB97M-V": -12.8, "PBE0-D3(BJ)": -15.7, "r²SCAN-D4": -28.0, "LC-ωPBE-D3(BJ)": -10.7, "ωB97M-V in C-PCM": -16.2}, "energy_without_thermal_terms_by_ωB97M-V_kJ_per_mol": -88.1, "note": "By ωB97M-V, with the thermal terms, it lies under a neighbouring minimum, and so is no barrier from that side.", "centre": "Ge2", "centre's_charge": 1.72, "centre's_neighbours": [{"atoms": "Ge2–N5", "group": "NH₃, which leaves", "length_ang": 2.058, "bond_order": 0.46, "charge": -0.75, "hydrogen_bonds_accepted": 0}, {"atoms": "Ge2–O1", "group": "OH", "length_ang": 1.799, "bond_order": 0.74, "charge": -0.88, "hydrogen_bonds_accepted": 0, "angle_from_the_leaving_atom": 86}, {"atoms": "Ge2–O3", "group": "OH", "length_ang": 1.813, "bond_order": 0.69, "charge": -0.85, "hydrogen_bonds_accepted": 1, "angle_from_the_leaving_atom": 92}, {"atoms": "Ge2–O4", "group": "OH", "length_ang": 1.785, "bond_order": 0.76, "charge": -0.89, "hydrogen_bonds_accepted": 0, "angle_from_the_leaving_atom": 87}, {"atoms": "Ge2–O9", "group": "OH", "length_ang": 1.93, "bond_order": 0.51, "charge": -0.77, "hydrogen_bonds_accepted": 1, "angle_from_the_leaving_atom": 178}], "other_changing_bonds": [{"atoms": "O7–H22", "length_ang": 1.173, "bond_order": 0.45}, {"atoms": "O9–H22", "length_ang": 1.246, "bond_order": 0.39}]}, {"point": "intermediate 2", "what": "an adduct", "molecules": "GeH₇NO₄ + H₃O⁺ + 2 H₂O", "free_energy_at_25_C_kJ_per_mol": {"ωB97M-V": -3.3, "PBE0-D3(BJ)": -7.2, "r²SCAN-D4": -19.7, "LC-ωPBE-D3(BJ)": -0.8, "ωB97M-V in C-PCM": -1.5}, "energy_without_thermal_terms_by_ωB97M-V_kJ_per_mol": -90.4, "centre": "Ge2", "centre's_charge": 1.71, "centre's_neighbours": [{"atoms": "Ge2–N5", "group": "NH₃, which leaves", "length_ang": 2.053, "bond_order": 0.46, "charge": -0.74, "hydrogen_bonds_accepted": 0}, {"atoms": "Ge2–O1", "group": "OH", "length_ang": 1.831, "bond_order": 0.66, "charge": -0.84, "hydrogen_bonds_accepted": 1, "angle_from_the_leaving_atom": 85}, {"atoms": "Ge2–O3", "group": "OH", "length_ang": 1.8, "bond_order": 0.75, "charge": -0.88, "hydrogen_bonds_accepted": 0, "angle_from_the_leaving_atom": 87}, {"atoms": "Ge2–O4", "group": "OH", "length_ang": 1.82, "bond_order": 0.69, "charge": -0.85, "hydrogen_bonds_accepted": 1, "angle_from_the_leaving_atom": 85}, {"atoms": "Ge2–O9", "group": "OH", "length_ang": 1.872, "bond_order": 0.61, "charge": -0.86, "hydrogen_bonds_accepted": 1, "angle_from_the_leaving_atom": 175}]}, {"point": "saddle 3", "what": "Between the two ends of its descents, Ge2–N5 breaks.", "unstable_mode_per_cm": "140i", "that_mode_mostly_changes": ["Ge2–N5"], "free_energy_at_25_C_kJ_per_mol": {"ωB97M-V": 22.1, "PBE0-D3(BJ)": 18.8, "r²SCAN-D4": 11.9, "LC-ωPBE-D3(BJ)": 26.8, "ωB97M-V in C-PCM": 19.4}, "energy_without_thermal_terms_by_ωB97M-V_kJ_per_mol": -50.4, "centre": "Ge2", "centre's_charge": 1.79, "centre's_neighbours": [{"atoms": "Ge2–N5", "group": "NH₃, which leaves", "length_ang": 3.052, "bond_order": 0.07, "charge": -0.86, "hydrogen_bonds_accepted": 1}, {"atoms": "Ge2–O1", "group": "OH", "length_ang": 1.781, "bond_order": 0.75, "charge": -0.84, "hydrogen_bonds_accepted": 1, "angle_from_the_leaving_atom": 68}, {"atoms": "Ge2–O3", "group": "OH", "length_ang": 1.77, "bond_order": 0.79, "charge": -0.85, "hydrogen_bonds_accepted": 0, "angle_from_the_leaving_atom": 80}, {"atoms": "Ge2–O4", "group": "OH", "length_ang": 1.785, "bond_order": 0.74, "charge": -0.82, "hydrogen_bonds_accepted": 1, "angle_from_the_leaving_atom": 174}, {"atoms": "Ge2–O9", "group": "OH", "length_ang": 1.781, "bond_order": 0.75, "charge": -0.83, "hydrogen_bonds_accepted": 1, "angle_from_the_leaving_atom": 80}]}, {"point": "the products' complex", "molecules": "GeH₄O₄ + NH₄⁺ + 3 H₂O", "free_energy_at_25_C_kJ_per_mol": {"ωB97M-V": -46.8, "PBE0-D3(BJ)": -50.4, "r²SCAN-D4": -54.4, "LC-ωPBE-D3(BJ)": -43.9, "ωB97M-V in C-PCM": -55.2}, "energy_without_thermal_terms_by_ωB97M-V_kJ_per_mol": -123.8, "centre": "Ge2", "centre's_charge": 1.79, "centre's_neighbours": [{"atoms": "Ge2–N5", "group": "NH₄, which leaves", "length_ang": 4.244, "bond_order": 0, "charge": -0.61, "hydrogen_bonds_accepted": 0}, {"atoms": "Ge2–O1", "group": "OH", "length_ang": 1.77, "bond_order": 0.79, "charge": -0.89, "hydrogen_bonds_accepted": 0}, {"atoms": "Ge2–O3", "group": "OH", "length_ang": 1.796, "bond_order": 0.71, "charge": -0.85, "hydrogen_bonds_accepted": 1}, {"atoms": "Ge2–O4", "group": "OH", "length_ang": 1.773, "bond_order": 0.79, "charge": -0.87, "hydrogen_bonds_accepted": 0}, {"atoms": "Ge2–O6", "group": "OH", "length_ang": 1.76, "bond_order": 0.81, "charge": -0.89, "hydrogen_bonds_accepted": 0}]}], "barrier": {"at_25_C_kJ_per_mol": {"ωB97M-V": 48.2, "PBE0-D3(BJ)": 41.3, "r²SCAN-D4": 45.0, "LC-ωPBE-D3(BJ)": 47.2, "ωB97M-V in C-PCM": 48.1}, "range_over_the_methods_kJ_per_mol": 6.9, "that_range_as_percent_of_ωB97M-V's_barrier": 14, "by_ωB97M-V_it_runs": "from intermediate 1 to saddle 3", "its_parts_by_ωB97M-V_kJ_per_mol": {"energy_in_a_vacuum": 34.9, "the_continuum": 20.2, "zero_point_energy": -7.8, "thermal_enthalpy": -1.7, "minus_T_times_entropy": 2.6}, "the_same_rise_by_the_structures'_B3LYP-D4_kJ_per_mol": 41.5}, "rates": [{"celsius": 25, "barrier_by_ωB97M-V_kJ_per_mol": 48.2, "log10_of_the_rate_per_second_with_1_mol_per_L_of_etchant": {"ωB97M-V": 4.4, "PBE0-D3(BJ)": 5.6, "r²SCAN-D4": 4.9, "LC-ωPBE-D3(BJ)": 4.5, "ωB97M-V in C-PCM": 4.4}, "log10_of_the_dilute_rate_constant_from_the_separate_reactants_by_ωB97M-V_L_per_mol_s": 8.9}, {"celsius": 80, "barrier_by_ωB97M-V_kJ_per_mol": 48.9, "log10_of_the_rate_per_second_with_1_mol_per_L_of_etchant": {"ωB97M-V": 5.6, "PBE0-D3(BJ)": 6.7, "r²SCAN-D4": 6.1, "LC-ωPBE-D3(BJ)": 5.8, "ωB97M-V in C-PCM": 5.7}}, {"celsius": 160, "barrier_by_ωB97M-V_kJ_per_mol": 50.1, "log10_of_the_rate_per_second_with_1_mol_per_L_of_etchant": {"ωB97M-V": 6.9, "PBE0-D3(BJ)": 7.3, "r²SCAN-D4": 7.3, "LC-ωPBE-D3(BJ)": 6.4, "ωB97M-V in C-PCM": 6.9}}], "net_reaction": {"about": "That bond's reaction with the neutral reagent, between separate molecules in the continuum with no explicit water, each at 1 mol/L but for water, which is pure. Against eight measured equilibria, ωB97M-V's net reactions are 28 kJ/mol (109%) too favourable for the four in which HF replaces a borate's OH, and 6 (47%) off on average for the rest.", "smiles": "O + [NH2][Ge]([OH])([OH])[OH] >> N + [OH][Ge]([OH])([OH])[OH]", "free_energy_at_25_C_kJ_per_mol": {"ωB97M-V": -22.3, "PBE0-D3(BJ)": -21.0, "r²SCAN-D4": -26.4, "LC-ωPBE-D3(BJ)": -20.1, "CCSD(T)": -21.3, "ωB97M-V in C-PCM": -26.4}, "energy_without_thermal_terms_by_ωB97M-V_kJ_per_mol": -13.4}, "other_saddles_or_held_points": {"about": "These are the structures' own B3LYP-D4 energies, with no thermal terms, above the reactants' complex. None is on the paths above.", "list": [{"between": ["the products' complex", "intermediate 1"], "is_a_saddle": true, "energy_kJ_per_mol": 56.2, "changing_bonds_ang": ["Ge–N 2.99", "O–H 1.52", "O–H 1.03"]}]}, "starts_in_the_search": 9214, "series": ["M(OH)₃–NH₂, in which what changes is the element M", "Ge(OH)₃–NH₂ with each etchant"], "structures_ang": {"the separate cluster": ["N 1.424 -0.916 0.317", "Ge -0.066 0.058 -0.017", "O 0.230 1.814 -0.179", "O -1.159 -0.282 1.355", "O -0.819 -0.383 -1.578", "H 1.826 -0.744 1.240", "H 2.152 -0.806 -0.391", "H -0.555 2.298 -0.485", "H -1.952 0.279 1.347", "H -1.082 -1.317 -1.610"], "the reactants' complex": ["O -0.714 -0.730 2.000", "Ge -1.770 0.095 0.875", "O -1.318 1.690 0.300", "O -3.334 0.137 1.682", "N -1.916 -1.040 -0.693", "O 0.759 -1.175 -1.514", "O 0.824 1.546 -1.323", "O 2.686 1.438 0.717", "O 1.755 -1.082 1.015", "H 0.213 -0.871 1.656", "H -0.533 1.682 -0.318", "H -3.979 0.715 1.240", "H -2.525 -0.621 -1.408", "H -0.963 -1.183 -1.112", "H 1.228 -1.318 -0.656", "H 1.170 -1.769 -2.161", "H 0.841 0.595 -1.595", "H -2.303 -1.961 -0.451", "H 0.854 2.069 -2.139", "H 2.405 2.026 1.435", "H 2.069 1.628 -0.027", "H 2.192 -0.188 1.003", "H 2.360 -1.683 1.475"], "saddle 1": ["O 1.703 -0.943 1.851", "Ge 0.026 -0.428 1.620", "O -0.890 -1.291 0.395", "O -0.318 1.282 1.825", "N -0.711 -1.163 3.262", "O -0.353 2.391 -0.626", "O 0.983 -0.827 -2.910", "O 1.766 0.479 -0.526", "O -1.339 0.154 -1.846", "H 2.204 -0.580 1.093", "H 1.374 -0.503 -3.737", "H -0.363 1.773 0.959", "H -1.721 -0.980 3.334", "H -0.263 -0.751 4.091", "H -0.855 1.735 -1.165", "H -1.102 -0.746 -0.412", "H -0.701 3.267 -0.851", "H -2.149 -0.001 -2.355", "H 1.046 -1.794 -2.960", "H 1.275 1.318 -0.620", "H -0.577 -2.181 3.314", "H -0.593 -0.194 -2.391", "H 1.557 -0.019 -1.345"], "intermediate 1": ["O 1.514 -1.411 1.417", "Ge 0.156 -0.244 1.422", "O -1.348 -0.633 0.553", "O 0.263 1.269 2.373", "N -0.579 -1.170 3.057", "O -0.662 2.482 -1.174", "O 1.176 -0.854 -2.329", "O 0.992 0.719 -0.165", "O -1.453 0.050 -2.151", "H 2.193 -1.200 0.757", "H 1.810 -0.603 -3.019", "H 0.693 1.989 1.886", "H -1.453 -0.735 3.372", "H 0.080 -1.136 3.841", "H -1.103 1.769 -1.693", "H -1.369 -0.367 -0.396", "H -0.290 3.090 -1.831", "H -0.606 -0.350 -2.444", "H 1.345 -1.794 -2.153", "H 0.424 1.479 -0.516", "H -0.781 -2.157 2.868", "H -2.144 -0.316 -2.724", "H 1.142 0.123 -0.952"], "saddle 2": ["O -0.386 2.237 -1.950", "Ge -0.461 0.730 -0.971", "O -1.888 0.450 0.112", "O 0.733 -0.583 -1.162", "N -1.433 -0.088 -2.590", "O -1.320 -1.103 2.320", "O 1.046 0.039 2.324", "O 2.764 -1.251 0.741", "O 0.497 1.529 0.501", "H 0.123 2.931 -1.501", "H -2.679 0.129 -0.349", "H 1.428 -0.642 -0.473", "H -0.818 -0.078 -3.410", "H -2.280 0.430 -2.844", "H -1.703 -1.064 -2.427", "H -1.341 -2.040 2.073", "H -1.607 -0.612 1.510", "H 1.724 -0.547 1.890", "H 0.202 -0.506 2.415", "H 2.897 -2.212 0.775", "H 3.656 -0.870 0.702", "H 0.780 0.796 1.468", "H 0.065 2.327 0.846"], "intermediate 2": ["O -0.345 -0.639 1.523", "Ge -0.765 0.870 0.577", "O -1.813 2.129 1.320", "O -0.479 0.901 -1.221", "N -2.500 -0.115 0.094", "O 1.244 -2.002 -0.059", "O 2.813 -0.001 0.024", "O -0.098 -1.623 -2.199", "O 0.890 1.624 1.022", "H 0.312 -0.427 2.208", "H 2.184 0.664 0.423", "H 0.358 1.353 -1.419", "H -2.308 -0.997 -0.392", "H -3.047 -0.339 0.930", "H 0.765 -1.939 -0.972", "H -1.280 2.814 1.755", "H 0.568 -1.637 0.601", "H 1.968 -1.256 -0.058", "H 3.545 -0.088 0.654", "H -0.291 -0.674 -1.990", "H -3.093 0.450 -0.521", "H 0.968 2.547 0.733", "H 0.401 -1.616 -3.031"], "saddle 3": ["O -1.144 -0.490 0.944", "Ge -0.923 0.626 -0.426", "O -2.264 1.750 -0.692", "O -0.851 -0.380 -1.899", "N -0.910 2.085 2.254", "O 0.485 -2.707 0.808", "O 2.785 -0.263 -1.264", "O 1.092 -2.134 -1.598", "O 0.694 1.369 -0.486", "H -1.115 0.084 1.739", "H 2.119 0.420 -1.006", "H -1.721 -0.690 -2.203", "H -0.819 3.016 1.837", "H -1.747 2.122 2.842", "H -0.139 -1.958 0.974", "H -2.527 2.222 0.116", "H 0.881 -2.456 -0.636", "H -0.040 -3.516 0.914", "H 3.193 0.063 -2.081", "H 0.298 -1.567 -1.846", "H -0.116 1.983 2.892", "H 0.910 1.864 0.321", "H 1.859 -1.444 -1.507"], "the products' complex": ["O 0.402 2.073 0.471", "Ge 1.716 1.183 -0.314", "O 2.339 -0.109 0.767", "O 2.963 2.357 -0.772", "N -2.377 0.286 -0.991", "O 1.319 0.407 -1.843", "O -1.350 0.324 1.635", "O -0.406 -1.669 -1.454", "O 0.244 -1.856 1.186", "H -0.227 1.476 0.950", "H 2.640 0.240 1.624", "H 3.115 3.027 -0.086", "H -1.759 -0.481 -1.336", "H -2.149 1.160 -1.478", "H -2.192 0.394 0.030", "H 0.415 -2.646 1.720", "H 0.712 -0.371 -1.743", "H -1.720 0.453 2.521", "H -0.857 -0.532 1.653", "H -0.366 -2.471 -1.995", "H -3.361 0.053 -1.154", "H 1.095 -1.360 1.135", "H -0.196 -1.938 -0.526"]}, "run_times": ["search by a learned potential (OrbMol-v2) plus a model of solvation, 2 runs (13 to 23 atoms): 310 to 1,673 s each on 16 vCPUs (AMD EPYC).", "convergence of saddles, with the descents to their ends, by B3LYP-D4 in C-PCM water, in PySCF, 4 runs (23 atoms): 342 to 480 s each on 8 vCPUs (AMD EPYC).", "relaxation of the lowest candidates by B3LYP-D4 in C-PCM water, in PySCF, 4 runs (23 atoms): 252 to 263 s each on 8 vCPUs (AMD EPYC, Intel Xeon).", "vibrations by B3LYP-D4 in C-PCM water, in PySCF, 7 runs (23 atoms): 412 to 591 s each on 16 vCPUs (AMD EPYC, Intel Xeon).", "search by a learned potential (OrbMol-v2) plus a model of solvation, 4 runs (3 to 10 atoms): 10 to 231 s each on 4 vCPUs (AMD EPYC, Intel Xeon).", "relaxation of the lowest candidates by B3LYP-D4 in C-PCM water, in PySCF, 5 runs (3 to 13 atoms): 17 to 107 s each on 4 vCPUs (AMD EPYC, Intel Xeon).", "vibrations by B3LYP-D4 in C-PCM water, in PySCF, 5 runs (3 to 13 atoms): 7 to 149 s each on 4 vCPUs (AMD EPYC, Intel Xeon).", "def2-TZVPD single points in PySCF, in four functionals in SMD water, and in ωB97M-V also in C-PCM and a vacuum, 12 runs (3 to 23 atoms): 14 to 641 s each on 4 vCPUs (AMD EPYC, Intel Xeon)."]}